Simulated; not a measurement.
{"formula": "CaCuAs2", "space_group": "Cmcm", "property": "optical response and colour of a metal", "method": {"name": "r²SCAN", "program": "dft", "known_error": "In our tests on 21 metals, its reflectance near 633 nm missed the measured one by 4 percentage points in the median, but by 19 to 28 in copper, TiN and AuAl₂, and in an earlier test by 38 in VN."}, "notes": ["The spectrum is that of independent particles, without local fields or spin–orbit coupling. The free electrons' damping isn't calculated, but taken as 0.1 eV. The transitions between bands are smeared by 0.1 eV, and their lifetimes, which would smooth peaks and dips, are left out.", "A reflectance is a flat surface's at normal incidence, and the colour is that of its mirror reflection in daylight. They and ε are means over polarisations. The film is free-standing and has that mean ε, and the sunlight is AM1.5G. The sphere is far smaller than the wavelength, and a value for a range is a mean over photon energy. The dip is the lowest clear local minimum from 390 to 750 nm, and its place is only rough.", "r²SCAN puts the filled d bands of Cu too high, so any transitions from them begin too low, in a true metal by some tenths of an eV.", "The lowest plasmon is taken as the first energy at which ε₁ rises through zero with an ε₂ under 2, or under 5 if that zero is sharp. The strongest peak of energy loss can lie far higher. Over 8 eV ε₁ often grazes zero, so the plasmon can be many eV wide, and another zero could have counted. Its energy hasn't been tested against measurement."], "values": {"unscreened_plasma_energy_of_free_electrons_eV": 5.93, "least_unscreened_plasma_energy_over_polarisations_eV": 1.58, "polarisation_of_plasmon_and_onset": "along c", "lowest_plasmon_eV": 15.03, "interband_onset_eV": null, "reflectance_percent": {"450 nm": 38, "550 nm": 43, "633 nm": 51, "650 nm": 52}, "permittivity_at_633_nm": {"ε1": 0.41, "ε2": 7.7}, "dip_in_reflectance": {"wavelength_nm": 440, "reflectance_percent": 38}, "interband_ε2": {"0.5 eV": 21, "0.75 eV": 11, "1 eV": 8.2, "1.25 eV": 6.3, "1.5 eV": 5.7, "2 eV": 7.2, "3 eV": 9.4, "5 eV": 8.5}, "colour_CIELAB": {"L*": 72, "a*": 5, "b*": 6, "C*": 8}, "sunlight_absorbed_by_an_opaque_piece_percent": 44, "daylight_through_a_10_nm_film_percent": 46, "width_of_hyperbolic_range_eV": 1.28, "absorption_of_a_small_sphere_in_water_um2_per_um3": {"400 to 700 nm": 19, "700 to 1350 nm": 5.4}, "mean_interband_ε2_from_800_to_2500_nm": 9.5}, "structure": {"cell": {"a": 4.21, "b": 16.282, "c": 4.625}, "sites": [["Ca", "4c", 0, 0.1048, 0.25], ["Cu", "4c", 0, 0.3212, 0.25], ["As", "4c", 0, 0.467, 0.25], ["As", "4c", 0, 0.7451, 0.25]], "relaxed_in": "r²SCAN", "starting_structure": "a calculated one from the Alexandria database"}, "ground_state": {"method": "r²SCAN", "program": "dft", "energy_above_hull_meV_per_atom": 72, "magnetic_order": "none"}, "notes_on_the_results": {"notes": ["The free electrons' plasma energy is 5.93 eV (5.6 along a, 1.6 along b and 8.5 along c). The plasmon is given for light polarised along c, where the crystal conducts best. With the transitions between bands, the lowest plasmon lies at 15.03 eV, where that polarisation's ε₁ rises through zero and ε₂, with the free electrons' part, is 0.54.", "Up to 8 eV, the mean ε₂ of the transitions between bands has a local peak of 11 at 3.4 eV. For light polarised along c, the ε₂ of the transitions between bands is already over 1 at 0.3 eV, the lowest energy that is looked at, so no onset is given. A clear window, in which it stays under 1 just above the plasmon, is looked for only where the plasmon lies under 5 eV.", "At 633 nm, by axis, ε is −2.3 + 4.7i along a, 15 + 8.1i along b and −11 + 10i along c. Depending on the polarisation, it reflects 44% along a, 38% along b and 71% along c, a contrast of 32 points by the unrounded values.", "The absorption of a small sphere of it in water has no strong, clear peak between 0.5 and 5 eV, but rises to 57 μm² per μm³ by 5 eV. The sphere's plasmon needs ε₁ near −3.5 and a small ε₂.", "From 0.76 eV to 2.04 eV the crystal is hyperbolic: ε₁ is negative for one polarisation and positive for another, and in both larger in size than ε₂. The loss matters least at 1.44 eV, where ε is −11 + 8.5i along a, 13 + 4.2i along b and −27 + 8.4i along c. Its lower end is set by the positive ε₁, and just beyond it ε is 6.8 + 7.0i along b. Its upper end is set by the negative ε₁, and just beyond it ε is −9.6 + 9.7i along c.", "The remaining notes are on the crystal's structure and ground state.", "Another structure of this formula, one from Alexandria in space group Pnma, lies 43 meV per atom below the crystal."]}, "run_times": {"this_property": ["r²SCAN single point with independent-particle optics (8 atoms, 400 k-points, 100-point k-mesh for the optics, 117 bands, k·p interpolation between the k-points): 2.0 min on 4 vCPUs (Intel Xeon)."]}}